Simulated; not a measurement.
{"reaction": "[Sn(OH)₄(H₂O)₂] + C₅H₈O₂ ⇌ [Sn(C₅H₇O₂)(OH)₃(H₂O)] + 2 H₂O", "what": "Exchange of hydroxide, oxide or water for C₅H₈O₂, to give Sn(IV) with 1 × acetylacetonate, at a net charge of 0", "ligand": {"name": "acetylacetonate", "as_a_neutral_molecule": "C₅H₈O₂", "SMILES_without_its_movable_protons,_and_with_its_donors_numbered": "CC(=[O:1])[CH-:3]C(C)=[O:2]"}, "about": "An equilibrium in water at 25 °C and infinite dilution, of the sort that decides what wet etches, cleans and polishes dissolve and keep in solution. A complex here has one central atom, and is given in its lowest form found, with whatever number of bound waters that has. Ions and ligands are crossed to fill series, so many of these species would really precipitate, polymerise or react further, or form too slowly to be seen, and none of that is considered.", "series": ["Exchange of hydroxide, oxide or water for C₅H₈O₂, to give M(IV) with 1 × acetylacetonate, at a net charge of 0", "Exchange of hydroxide, oxide or water for L, with a charge of 0, to give Sn(IV) with 1 × L, at a net charge of 0", "Exchange of hydroxide, oxide or water for C₅H₈O₂, to give Sn(IV) with n × acetylacetonate, at a net charge of 0", "Exchange of hydroxide, oxide or water for C₅H₈O₂, to give Sn(IV) with 1 × acetylacetonate, at a net charge of q"], "method": {"solvent": "There are two models of the water, both inside a continuum. The fuller one gives each solute 12 explicit outer waters, beyond any that are bound to its centre. The other has no outer waters. The continuum has no hydrogen bonds, and hydrates small or highly charged ions too weakly, so without outer waters a reaction that neutralises charge is often too favourable by many powers of ten.", "structures": "The learned potential OrbMol-v2, with a cheap continuum and corrections from DFT, searched the number of bound waters, the donors, the protons' places, the shape and the conformation. The lowest forms were then relaxed in B3LYP-D4 by PySCF, in C-PCM water with SMD's radii, with def2-SVP on H to F, def2-TZVP on heavier atoms (less the main groups' f functions), and diffuse functions on N, chalcogens and halogens. They were ranked by their free energy in ωB97M-V, the main method, less 8 kJ/mol for each bound water, which is our estimate of its gain from outer waters. The lowest was given outer waters, as were any close second and any likely form with one or two more bound waters, which may last only among outer ones. The lowest of those was then taken, by that method and the potential's vibrations, or by DFT's own where those were in doubt. It's used in every method. The model with no outer waters uses the form from which that cluster was begun, which needn't be its own lowest. Except under its clusters, a species is described below as it is with no outer waters.", "outer_waters": "The learned potential searched about 250 arrangements of the outer waters on that form, and B3LYP-D4 relaxed the whole of the likeliest cluster in which the solute keeps its protons and ligands. Its vibrations are from one-sided differences of DFT's forces, less the potential's estimate of their anharmonic error. A solute X has the chemical potential of X(H₂O)₁₂, less that of (H₂O)₁₂ at a twelfth of the liquid's concentration. One minimum so stands for the liquid's many arrangements. Bound waters may come off as it relaxes, which leaves more than 12 outer ones, and those further ones are subtracted at water's own chemical potential. The solute's conformation isn't searched again among the waters, so it may keep an inner hydrogen bond that they would really open. A free ligand, or an ion with only water's ligands, usually has the mean of two or three independent searches. Any CCSD(T) value with outer waters is ωB97M-V's, plus what CCSD(T) changes in the reaction without them, in which each proton is for this counted as H₃O⁺ less H₂O. There is none if a species has another form among the waters.", "free_energies": "All methods share the terms for nuclear motion: a rigid rotor with B3LYP-D4's unscaled harmonic vibrations, from differences of its forces, with Grimme's free-rotor entropy for modes under about 100 cm⁻¹. Small imaginary wavenumbers, which waters' nearly free turns often give, count as real. The terms include the spin's multiplicity and the symmetry number, which for a complex and its clusters is that of its donors on the nearest ideal polyhedron, halved if it's chiral and its ligand isn't. A linear complex has the whole molecule's, if that is larger. Other forms, conformers and orbital degeneracy aren't counted. Solutes are at 1 mol/L, and water is the pure liquid.", "open_forms": "Where one of the free ligand's lowest forms was closed by a hydrogen bond from an acidic OH, its open conformers were searched too, and the lowest was also given outer waters, unless it lay far higher.", "energies": "Final energies are single points by PySCF, in the def2-TZVPD basis with density fitting, in SMD's continuum of water at 25 °C, with SMD18's radii for Br and I and at least 2 Å for each metal. Elements past Kr have def2's scalar-relativistic core potentials, and there is no other relativity, no spin–orbit coupling and no counterpoise correction. The second continuum is C-PCM, with 1.2 times the van der Waals radii (1.32 Å for H, and at least 2.4 Å for metals) and no surface tensions. The values in a vacuum are on the same structures. There most ions with two or more negative charges don't bind their last electrons, which only the basis holds in. CCSD(T) is a composite estimate of its basis limit in a vacuum, with ωB97M-V's solvation energy added: Hartree–Fock in quadruple zeta, MP2's correlation extrapolated from triple and quadruple zeta (both by PySCF), and Psi4's DLPNO-CCSD(T) less its local MP2 in triple zeta, with its normal cut-offs, but for a tight one on pairs and looser ones on triples. The bases are jun-cc-pV(n+d)Z for H, B to F and Al to Cl, cc-pwCVnZ for the d block, and aug-cc-pwCVnZ less its highest diffuse shell for the heavier p block, with core potentials from Cu on. The d block's outer cores and the heavier p block's d shells are correlated, and other cores are frozen. On 14 small reactions of ours, the local approximation was 0.014 eV (0.6% of their mean size) from canonical CCSD(T) on average, and at most 0.04 eV (3%), and bound every complex a little too weakly.", "water": "With outer waters, a water molecule's chemical potential is the step from (H₂O)₁₂ to (H₂O)₁₃, by the means of about 16 searches of each. Without them, it's that of one molecule in the continuum, at 55.34 mol/L.", "properties": "Charges, spins and Wiberg's bond orders are of ωB97M-V's orbitals in SMD, in intrinsic atomic orbitals that are built on the free atoms' Hartree–Fock orbitals. The frontier levels are that calculation's too, where the lowest empty one is often a diffuse state, and the dipole is about the centre of mass.", "tests": "Of 464 species that were searched again with twice the starts, 13 came out over 14 kJ/mol lower with outer waters, which is 2.5 powers of ten in a constant, and 13 as much higher. The largest fall was 25 kJ/mol. Of 925 searches of outer waters on ions that had several, 1 ended over 25 kJ/mol above their middle one, or the lower of two. Such a stray is left out, but wouldn't be noticed in a complex with a ligand, which nearly always has only one. In 189 reactions with no outer waters, ωB97M-V/def2-QZVPPD was 2.9 kJ/mol from the main method on average (4.2% of their free energies' mean size). In 189 reactions with no outer waters, ωB97M-V by Psi4 was 0.9 kJ/mol from the main method on average (1.3% of their free energies' mean size).", "runs": "The runs below include those on rival forms, whose warnings needn't apply to the forms that are used."}, "results": [{"model": "with 12 outer waters", "equation": "[Sn(OH)₄(H₂O)₂] + C₅H₈O₂ ⇌ [Sn(C₅H₇O₂)(OH)₃(H₂O)] + 2 H₂O", "known_error": "We found too few measured constants of this sort to check it. As a rough guide, this is the check of our binding constants. Against 553 binding constants that were measured, or follow from measured constants, ωB97M-V's values with 12 outer waters were 2.5 powers of ten off on average (50% of their mean size), with a mean error of +1.8.", "scatter": "Independent searches of one solute's outer waters scatter by about 6 kJ/mol, which here is a standard deviation of about 1.3 in the value.", "log₁₀ K of exchange": {"ωB97M-V": 4.1, "PBE0-D3(BJ)": 6.0, "r²SCAN-D4": 6.1, "CCSD(T)": 3.9}, "agreement": "The 4 methods agree in sign, and span 2.2, or 54% of ωB97M-V's value. They share the structures and the model of the water, whose errors aren't in that spread."}, {"model": "with no outer waters", "equation": "[Sn(OH)₄(H₂O)₂] + C₅H₈O₂ ⇌ [Sn(C₅H₇O₂)(OH)₃(H₂O)] + 2 H₂O", "known_error": "We found too few measured constants of this sort to check it. As a rough guide, this is the check of our binding constants. Against 553 binding constants that were measured, or follow from measured constants, ωB97M-V's values with no outer waters were 9.3 powers of ten off on average (185% of their mean size), with a mean error of +9.3.", "log₁₀ K of exchange": {"ωB97M-V": 4.8, "PBE0-D3(BJ)": 6.7, "r²SCAN-D4": 7.3, "LC-ωPBE-D3(BJ)": 4.2, "CCSD(T)": 4.6}, "agreement": "The 5 methods agree in sign, and span 3.1, or 65% of ωB97M-V's value. They share the structures and the model of the water, whose errors aren't in that spread.", "in_another_continuum": {"ωB97M-V in C-PCM": 5.7}}], "free_energy's_parts_kJ_per_mol": {"ωB97M-V energy in a vacuum": -33.7, "ωB97M-V SMD solvation": 7.2, "B3LYP-D4 nuclear motion, with spin and symmetry": -1.2, "total with no outer waters": -27.7, "ωB97M-V change to the model with outer waters": 4.0, "total with 12 outer waters": -23.6}, "species": [{"species": "[Sn(OH)₄(H₂O)₂]", "spin": "singlet", "coordination_number": 6, "shape": "distorted octahedral", "opposite_each_other": ["H₂O and OH", "H₂O and OH", "OH and OH"], "bonds_to_the_centre": [{"donor": "OH", "B3LYP-D4_lengths_Å": [2.021, 2.025, 2.031, 2.033], "ωB97M-V_bond_orders": [0.61, 0.6, 0.59, 0.59]}, {"donor": "H₂O", "B3LYP-D4_lengths_Å": [2.294, 2.31], "ωB97M-V_bond_orders": [0.26, 0.26]}], "ωB97M-V_charges_e": {"Sn": 1.96, "OH, on average": -0.58, "H₂O, on average": 0.17}, "most_positive_proton": {"on": "O", "ωB97M-V_charge_e": 0.441, "B3LYP-D4_bond_length_Å": 0.973}, "ωB97M-V_levels_eV": {"highest filled": -10.799, "lowest empty": 0.226}, "ωB97M-V_dipole_D": 6.47, "ωB97M-V_SMD_solvation_energy_kJ_per_mol": -150.7, "CCSD_T1_diagnostic": 0.0139, "B3LYP-D4_zero_point_energy_kJ_per_mol": 263.0, "symmetry_number": 2, "searched": {"relaxations by the learned potential": 264, "constitutions ranked by DFT": 7, "forms that DFT began to relax": 6}, "other_forms": [{"form": "[Sn(OH)₄(H₂O)]", "spin": "singlet", "shape": "trigonal bipyramidal", "donors": {"OH": 4, "H₂O": 1}, "free_energy_above_it_with_no_outer_waters_kJ_per_mol": {"ωB97M-V": 6.1, "PBE0-D3(BJ)": 0.9, "r²SCAN-D4": 8.9, "LC-ωPBE-D3(BJ)": 1.5}}, {"form": "[Sn(OH)₄]", "spin": "singlet", "shape": "tetrahedral", "donors": {"OH": 4}, "free_energy_above_it_with_no_outer_waters_kJ_per_mol": {"ωB97M-V": 16.1, "PBE0-D3(BJ)": 5.6, "r²SCAN-D4": 22.8, "LC-ωPBE-D3(BJ)": 7.2}}], "its_clusters_with_outer_waters": [{"hydrogen_bonds_given_to_the_outer_waters": 7, "hydrogen_bonds_taken_from_them": 8, "ωB97M-V_charge_on_them_e": -0.06, "B3LYP-D4_bonds_to_the_centre_Å": {"OH": [2.044, 2.057, 2.064, 2.069], "H₂O": [2.174, 2.203]}, "ωB97M-V_chemical_potential_less_that_with_no_outer_waters_kJ_per_mol": -13.4}, {"hydrogen_bonds_given_to_the_outer_waters": 8, "hydrogen_bonds_taken_from_them": 7, "ωB97M-V_charge_on_them_e": -0.03, "B3LYP-D4_bonds_to_the_centre_Å": {"OH": [2.028, 2.057, 2.068, 2.069], "H₂O": [2.182, 2.188]}, "ωB97M-V_chemical_potential_less_that_with_no_outer_waters_kJ_per_mol": -26.0}, {"hydrogen_bonds_given_to_the_outer_waters": 7, "hydrogen_bonds_taken_from_them": 8, "ωB97M-V_charge_on_them_e": -0.12, "B3LYP-D4_bonds_to_the_centre_Å": {"OH": [2.037, 2.054, 2.064, 2.07], "H₂O": [2.174, 2.179]}, "ωB97M-V_chemical_potential_less_that_with_no_outer_waters_kJ_per_mol": -25.1}]}, {"species": "C₅H₈O₂", "spin": "singlet", "the_ligands'_movable_protons_are_on": {"C": 1}, "ωB97M-V_most_negative_donor's_charge_e": -0.54, "ωB97M-V_levels_eV": {"highest filled": -9.901, "lowest empty": 1.082}, "ωB97M-V_dipole_D": 7.4, "ωB97M-V_SMD_solvation_energy_kJ_per_mol": -44.2, "CCSD_T1_diagnostic": 0.0145, "B3LYP-D4_zero_point_energy_kJ_per_mol": 316.0, "symmetry_number": 1, "searched": {"relaxations by the learned potential": 352, "constitutions ranked by DFT": 4, "forms that DFT began to relax": 10}, "other_forms": [{"form": "C₅H₈O₂", "spin": "singlet", "the_ligands'_movable_protons_are_on": {"carbonyl O": 1}, "conformation": "closed by a hydrogen bond from an acidic OH to another of its oxygens", "free_energy_above_it_with_no_outer_waters_kJ_per_mol": {"ωB97M-V": 3.9, "PBE0-D3(BJ)": -8.3, "r²SCAN-D4": -13.5, "LC-ωPBE-D3(BJ)": 9.0}}], "forms_compared_with_outer_waters": {"about": "Each is from its own search, and as DFT left it. Their free energies are by ωB97M-V and the learned potential's vibrations, and are unsure by about 10 kJ/mol. ", "forms": [{"form": "C₅H₈O₂", "spin": "singlet", "the_ligands'_movable_protons_are_on": {"C": 1}, "free_energy_kJ_per_mol": 0}, {"form": "C₅H₈O₂", "spin": "singlet", "the_ligands'_movable_protons_are_on": {"carbonyl O": 1}, "conformation": "closed by a hydrogen bond from an acidic OH to another of its oxygens", "free_energy_kJ_per_mol": 12}]}, "its_clusters_with_outer_waters": [{"hydrogen_bonds_given_to_the_outer_waters": 0, "hydrogen_bonds_taken_from_them": 3, "ωB97M-V_charge_on_them_e": -0.15, "ωB97M-V_chemical_potential_less_that_with_no_outer_waters_kJ_per_mol": 18.3}, {"hydrogen_bonds_given_to_the_outer_waters": 0, "hydrogen_bonds_taken_from_them": 4, "ωB97M-V_charge_on_them_e": -0.21, "ωB97M-V_chemical_potential_less_that_with_no_outer_waters_kJ_per_mol": 12.7}, {"hydrogen_bonds_given_to_the_outer_waters": 0, "hydrogen_bonds_taken_from_them": 4, "ωB97M-V_charge_on_them_e": -0.19, "ωB97M-V_chemical_potential_less_that_with_no_outer_waters_kJ_per_mol": 14.8}]}, {"species": "[Sn(C₅H₇O₂)(OH)₃(H₂O)]", "spin": "singlet", "coordination_number": 6, "shape": "distorted octahedral", "opposite_each_other": ["H₂O and OH", "OH and carbonyl O of C₅H₇O₂", "OH and carbonyl O of C₅H₇O₂"], "bonds_to_the_centre": [{"donor": "carbonyl O of C₅H₇O₂", "B3LYP-D4_lengths_Å": [2.11, 2.121], "ωB97M-V_bond_orders": [0.41, 0.4]}, {"donor": "OH", "B3LYP-D4_lengths_Å": [2.017, 2.022, 2.025], "ωB97M-V_bond_orders": [0.61, 0.61, 0.6]}, {"donor": "H₂O", "B3LYP-D4_lengths_Å": [2.314], "ωB97M-V_bond_orders": [0.26]}], "ωB97M-V_charges_e": {"Sn": 1.96, "C₅H₇O₂": -0.41, "H₂O": 0.17, "OH, on average": -0.57}, "most_positive_proton": {"on": "O", "ωB97M-V_charge_e": 0.439, "B3LYP-D4_bond_length_Å": 0.973}, "ωB97M-V_levels_eV": {"highest filled": -9.286, "lowest empty": 0.316}, "ωB97M-V_dipole_D": 10.04, "ωB97M-V_SMD_solvation_energy_kJ_per_mol": -126.0, "CCSD_T1_diagnostic": 0.0158, "B3LYP-D4_zero_point_energy_kJ_per_mol": 459.6, "symmetry_number": 1, "searched": {"relaxations by the learned potential": 220, "constitutions ranked by DFT": 17, "forms that DFT began to relax": 10}, "other_forms": [{"form": "[Sn(C₅H₇O₂)(OH)₃]", "spin": "singlet", "shape": "trigonal bipyramidal", "donors": {"carbonyl O of C₅H₇O₂": 2, "OH": 3}, "free_energy_above_it_with_no_outer_waters_kJ_per_mol": {"ωB97M-V": 17.1, "PBE0-D3(BJ)": 10.8, "r²SCAN-D4": 18.7, "LC-ωPBE-D3(BJ)": 12.8}}], "B3LYP-D4_harmonic_wavenumbers_cm⁻¹": "46 67 91 101 108 121 132 137 142 159 164 167 171 183 189 207 216 228 237 262 280 426 447 509 535 541 558 572 587 663 671 686 822 837 851 868 956 970 1027 1032 1038 1043 1220 1300 1350 1357 1372 1419 1419 1433 1438 1563 1574 1585 3037 3037 3113 3113 3165 3165 3230 3726 3787 3789 3790 3803", "B3LYP-D4_atoms_Å": "Sn 0.000 0.000 0.000; C 4.298 -0.744 0.712; C 3.084 -0.037 0.192; O 1.963 -0.597 0.493; C 3.221 1.139 -0.562; C 2.179 1.905 -1.106; C 2.484 3.147 -1.886; O 0.923 1.630 -0.995; H 4.226 -0.823 1.809; H 5.227 -0.230 0.438; H 4.311 -1.772 0.314; H 4.235 1.494 -0.738; H 2.061 3.049 -2.899; H 3.561 3.341 -1.953; H 1.982 4.004 -1.408; O 0.596 -0.966 -2.017; O -0.077 0.983 1.769; O -1.778 0.514 -0.815; O -0.536 -1.874 0.522; H 0.118 -1.794 -2.199; H 0.443 -0.396 -2.791; H -0.981 1.281 1.955; H -1.765 1.433 -1.126; H -1.493 -1.990 0.412", "its_clusters_with_outer_waters": [{"hydrogen_bonds_given_to_the_outer_waters": 5, "hydrogen_bonds_taken_from_them": 5, "ωB97M-V_charge_on_them_e": -0.04, "B3LYP-D4_bonds_to_the_centre_Å": {"carbonyl O of C₅H₇O₂": [2.113, 2.118], "OH": [2.028, 2.034, 2.037], "H₂O": [2.207]}, "ωB97M-V_chemical_potential_less_that_with_no_outer_waters_kJ_per_mol": -20.3}], "the_first_cluster's_B3LYP-D4_atoms_Å": "Sn 0.000 0.000 0.000; C 4.197 -1.284 0.579; C 3.068 -0.392 0.159; O 1.894 -0.868 0.383; C 3.334 0.855 -0.427; C 2.378 1.792 -0.847; C 2.811 3.096 -1.444; O 1.102 1.637 -0.756; H 4.108 -1.488 1.659; H 5.178 -0.843 0.367; H 4.104 -2.252 0.059; H 4.380 1.124 -0.563; H 2.304 3.237 -2.412; H 3.898 3.150 -1.579; H 2.482 3.915 -0.785; O 0.338 -0.809 -2.025; O 0.021 0.898 1.829; O -1.743 0.825 -0.627; O -0.742 -1.824 0.510; H -0.362 -1.487 -2.230; H 0.300 -0.099 -2.741; H -0.778 0.644 2.359; H -1.605 1.550 -1.278; H -1.637 -1.755 0.910; O -3.647 -0.882 -1.254; H -2.956 -0.172 -1.088; H -4.408 -0.435 -1.652; O -0.327 4.730 -0.718; H -0.133 4.297 0.154; H -0.982 5.415 -0.519; O 0.291 1.135 -3.798; H -0.145 0.913 -4.635; H -0.278 1.828 -3.380; O 0.820 -3.508 1.894; H 0.224 -2.899 1.377; H 0.256 -4.250 2.157; O -1.601 -2.693 -1.975; H -2.425 -2.161 -1.967; H -1.313 -2.635 -1.033; O 1.494 -2.035 4.136; H 1.292 -2.548 3.317; H 1.802 -1.150 3.828; O -3.406 -1.585 1.375; H -3.865 -2.404 1.614; H -3.679 -1.376 0.448; O 2.221 0.505 3.299; H 1.407 0.689 2.753; H 2.171 1.124 4.042; O 0.293 3.569 1.671; H 0.161 2.583 1.737; H -0.208 3.943 2.411; O -1.300 2.899 -2.450; H -0.948 3.605 -1.844; H -2.075 3.282 -2.886; O -2.189 0.122 3.263; H -1.794 -0.482 3.938; H -2.666 -0.464 2.638; O -0.953 -1.447 5.165; H -0.060 -1.699 4.806; H -1.396 -2.288 5.353"}], "run_times": ["a search by a learned potential (OrbMol-v2, with a cheap continuum), with single points by B3LYP-D4 in C-PCM water in PySCF, 3 runs (3 to 15 atoms): 18 to 187 s each on 8 vCPUs (AMD EPYC).", "relaxation of the likeliest forms by B3LYP-D4 in C-PCM water, in PySCF, 2 runs (15 to 27 atoms): 237 to 825 s each on 8 vCPUs (AMD EPYC).", "a search by a learned potential (OrbMol-v2, with a cheap continuum), with single points and forces by B3LYP-D4 in C-PCM water in PySCF, 2 runs (15 atoms): 153 to 188 s each on 8 vCPUs (AMD EPYC).", "relaxation of the likeliest forms by B3LYP-D4 in C-PCM water, in PySCF, 3 runs (3 to 15 atoms): 17 to 230 s each on 4 vCPUs (AMD EPYC).", "vibrations by B3LYP-D4 in C-PCM water, in PySCF, 5 runs (3 to 15 atoms): 5 to 327 s each on 4 vCPUs (AMD EPYC).", "def2-TZVPD single points in PySCF, in four functionals in SMD water, and in ωB97M-V also in C-PCM and a vacuum, 15 runs (3 to 24 atoms): 11 to 1,160 s each on 4 vCPUs (AMD EPYC, Intel Xeon).", "vibrations by B3LYP-D4 in C-PCM water, in PySCF, 3 runs (15 to 24 atoms): 179 to 594 s each on 16 vCPUs (AMD EPYC, Intel Xeon).", "a search of outer waters by a learned potential (OrbMol-v2, with a cheap continuum), 10 runs (51 to 60 atoms): 541 to 1,414 s each on 32 vCPUs (AMD EPYC, Intel Xeon).", "relaxation with outer waters by B3LYP-D4 in C-PCM water, in PySCF, 10 runs (51 to 60 atoms): 490 to 851 s each on 16 vCPUs (AMD EPYC, Intel Xeon).", "vibrations with outer waters by B3LYP-D4 in C-PCM water, in PySCF, 15 runs (51 to 60 atoms): 1,155 to 2,820 s each on 32 vCPUs (AMD EPYC, Intel Xeon).", "def2-TZVPD single points in PySCF, in three functionals in SMD water, 9 runs (51 atoms): 824 to 1,253 s each on 16 vCPUs (AMD EPYC, Intel Xeon).", "a search by a learned potential (OrbMol-v2, with a cheap continuum), with single points and forces by B3LYP-D4 in C-PCM water in PySCF (27 atoms): 358 s on 16 vCPUs (Intel Xeon).", "def2-TZVPD single points in PySCF, in three functionals in SMD water (60 atoms): 1,059 s on 32 vCPUs (Intel Xeon)."]}